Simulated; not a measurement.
{"formula": "Ba2Cu(AsO4)2", "space_group": "C2/m", "property": "electronic permittivity and Born charges", "method": {"name": "HSE06 perturbation theory, with the ions held, on the structure from r²SCAN, in its magnetic order and averaged over that order's domains", "program": "dft", "known_error": "In our tests of HSE06 on 15 magnetic insulators, beside four in which it gave no value or didn't finish, the electronic permittivity was typically 6% from the measured one, and no crystal's mean error was much over 10%, except in two compounds of Eu, whose values were 20 and 51% too high."}, "notes": ["The indices and the reflectance, at normal incidence, hold well below the gap and above the vibrations, and the polarisability is by Clausius and Mossotti's relation. A single permittivity is a mean over directions, and the single index and the reflectance follow from the mean electronic permittivity. The principal indices are listed lowest first, and the birefringence is their spread.", "Tensors have x along a and y in the plane of a and b, and a Born tensor is that of the atom at its site's listed position, with a row for each direction of the field. An element's sites are numbered in the structure's order.", "The structure's stability wasn't tested in HSE06.", "The remaining notes are on the crystal's structure and ground state.", "r²SCAN can choose the wrong magnetic order, or give one to a crystal that really has none."], "caution": "The crystal's structure or ground state is in some doubt; see the notes after the results.", "structure": {"cell": {"a": 12.417, "b": 5.323, "c": 7.095, "beta": 106.93}, "sites": [["Ba", "4i", 0.3266, 0, 0.283], ["Cu", "2a", 0, 0, 0], ["As", "4i", 0.3667, 0, 0.7978], ["O", "4i", 0.2337, 0, 0.6473], ["O", "4i", 0.4567, 0, 0.6641], ["O", "8j", 0.1212, 0.2443, 0.0507]], "relaxed_in": "r²SCAN", "starting_structure": "a calculated one, made by putting other elements into a structure from the Materials Project or the Crystallography Open Database and relaxing it with the learned potential PET-OMat"}, "values": {"electronic_permittivity": 2.81, "refractive_index": 1.68, "principal_refractive_indices": [1.636, 1.686, 1.707], "birefringence": 0.071, "reflectance_below_the_gap": 0.064, "electronic_polarisability_Å3_per_formula_unit": 20.1, "electronic_permittivity_tensor": [[2.82, 0, 0.06], [0, 2.91, 0], [0.06, 0, 2.7]], "born_charges_e": [{"site": "Ba", "mean": 2.63, "tensor": [[2.86, 0, -0.01], [0, 2.32, 0], [-0.08, 0, 2.71]]}, {"site": "Cu", "mean": 1.89, "tensor": [[2.0, 0, 0.45], [0, 2.84, 0], [0.81, 0, 0.82]]}, {"site": "As", "mean": 3.18, "tensor": [[2.85, 0, 0.21], [0, 3.44, 0], [-0.09, 0, 3.24]]}, {"site": "O1", "mean": -1.67, "tensor": [[-1.66, 0, -0.31], [0, -1.75, 0], [-0.21, 0, -1.58]]}, {"site": "O2", "mean": -1.66, "tensor": [[-2.2, 0, 0.2], [0, -0.96, 0], [0.25, 0, -1.83]]}, {"site": "O3", "mean": -1.71, "tensor": [[-1.43, -0.19, -0.16], [-0.23, -2.24, -0.48], [-0.14, -0.41, -1.47]]}]}, "ground_state": {"method": "r²SCAN", "program": "dft", "energy_above_hull_meV_per_atom": 5, "magnetic_order": "antiferromagnetic"}, "notes_on_the_results": {"notes": ["The remaining notes are on the crystal's structure and ground state.", "Without a U, the gap in r²SCAN of a compound with moments on an open d shell can be several times too narrow."]}, "run_times": {"this_property": ["HSE06 single point (26 atoms, 12 k-points, spin-polarised): 74 s on 16 vCPUs (Intel Xeon).", "HSE06 DFPT permittivity and Born charges with their ground state (26 atoms, 12 k-points, further k-points of its own for the field's response, spin-polarised): 5.3 min on 32 vCPUs (Intel Xeon).", "Together these used 3.2 vCPU-hours."]}}